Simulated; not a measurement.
{"material": "CaMg₂ on β-Ga₂O₃(001)", "family": "contacts to zinc oxide and gallium oxide", "design": {"semiconductor": "beta-Ga2O3", "face": "(001)", "contact": "CaMg2"}, "name": "CaMg₂ on β-Ga₂O₃(001)", "semiconductor": "beta-Ga2O3", "semiconductor_face": "(001)", "contact": "CaMg2", "contact_structure": "relaxed from COD 4313238", "contact_space_group": "P6_3/mmc", "spin": "none, so any magnetic order is left out", "terminating_element": null, "segregated_element": null, "method": "Periodic cells of alternating semiconductor and contact, each with two interfaces and its own orientation of the contact, which takes the strain. The learned potential PET-MAD chose each cell's endings and arrangement. The DFT code then relaxed all but the semiconductor's middle in r²SCAN (PAW, 480 eV). A barrier joins r²SCAN's Fermi level to the bulk's HSE06 band edges through the electrostatic potential in that middle. It and the interface energy are means of the cell's two interfaces. The interface energy is against the bulk semiconductor and the strained contact, whose strain energy is the learned potential's, at the chemical potentials given, which are in the middle of any range that is left free, and against the pure element for any added atoms. That with no reservoir has each cell at the potentials that favour it least, of those that the two crystals allow. A relaxation has settled once its forces are under 0.12 eV/Å and the next step promises under 0.03 eV, or once they are under 0.35 eV/Å and two steps have gained under 0.03 eV.", "check_against_measurements": {"summary": "This method failed its comparison with measurements on such contacts. Against published electron barriers of 28 contacts on ZnO and β-Ga₂O₃, it was 0.57 eV off (root mean square), and 0.28 eV too low on average. The difference between two contacts was 0.75 eV off, which is worse than the 0.25 eV of predicting none, as it makes barriers vary with the metal far more than measured ones do. Compounds and interface energies are unchecked. That comparison came before the search was made to favour stoichiometric faces, and a rerun of most of its cases was still worse than predicting none. The calculated gaps of ZnO and β-Ga₂O₃ are only 2.50 and 4.19 eV, against a measured 3.35 (as quoted in Allen's thesis, University of Canterbury, 2008) and 4.88 (as quoted by Mock et al., Physical Review B 96, 245205, 2017), so hole barriers are probably too low. So these values are this method's, and aren't known to be a real contact's.", "properties": {}}, "notes": ["every interface is clean and at 0 K; the search lets the outer 3 to 4 Å of each crystal mix, which for a reactive metal can take up most or all of the contact, as that may be only 11 Å thick", "the search is short and can miss the lowest arrangement, and the barriers have no image lowering or band bending", "the k-mesh is shifted to leave out the zone's centre, so states at a band's very edge aren't sampled; a negative barrier means that the Fermi level lies in the band, and its size is rough", "in choosing the cells, any more or less O than a stoichiometric face has was priced at whichever end of the semiconductor's range of chemical potentials favours it least"], "caution": "Some of these results are doubtful; see the notes after them.", "electron_barrier_eV": -0.11, "hole_barrier_eV": 4.3, "hse06_band_gap_eV": 4.19, "interface_energy_J_per_m2": -3.67, "interface_energy_with_no_reservoir_J_per_m2": -1.79, "values_are": "means over the cells", "cells_without_a_result": 0, "barrier_standard_error_eV": 0.16, "barrier_standard_error_is": "from the 0.27 eV by which such a contact's cells usually scatter", "chemical_potentials_against_the_elements_eV": {"Ga": -2.61, "O": -1.74, "Ca": -0.2, "Mg": -0.1}, "cells": [{"contact_face": "(10-11)", "contact_strains_percent": [7.0, -2.4], "area_angstrom2": 74.5, "formula": "Ca12Ga65Mg24O107", "electron_barrier_eV": -0.15, "hole_barrier_eV": 4.33, "interface_energy_J_per_m2": -3.66, "k_mesh": [4, 2, 1], "largest_force_eV_per_angstrom": 0.06, "relaxation_settled": true, "thickest_mixed_layer_angstrom": 1.9, "contact_atoms": 36, "contact_atoms_over_3.6_angstrom_from_the_semiconductors": 12, "structure_from_the_learned_potential": {"lattice_angstrom": [[6.077, 0.0, 0.0], [3.038, 12.256, 0.0], [-1.764, -2.34, 36.861]], "species": ["Mg", "O", "O", "Ca", "Mg", "Ca", "Mg", "Mg", "Ca", "Mg", "O", "O", "O", "O", "O", "O", "O", "O", "Ga", "Ga", "O", "Ga", "O", "Ga", "O", "O", "Ga", "Ga", "Ga", "Ga", "O", "O", "O", "O", "O", "O", "O", "O", "Ga", "Ga", "Ga", "Ga", "O", "O", "O", "O", "Ga", "Ga", "Ga", "Ga", "O", "O", "O", "O", "O", "O", "O", "O", "Ga", "Ga", "Ga", "Ga", "O", "O", "O", "O", "Ga", "Ga", "Ga", "Ga", "O", "O", "O", "O", "O", "O", "O", "O", "Ga", "Ga", "Ga", "Ga", "O", "O", "O", "O", "Ga", "Ga", "Ga", "Ga", "O", "O", "O", "O", "O", "O", "O", "O", "Ga", "Ga", "Ga", "Ga", "O", "O", "O", "O", "Ga", "Ga", "Ga", "Ga", "O", "O", "O", "O", "O", "O", "O", "O", "Ga", "Ga", "Ga", "Ga", "O", "O", "O", "O", "Ga", "Ga", "Ga", "Ga", "O", "O", "O", "O", "O", "O", "O", "O", "Ga", "Ga", "Ga", "Ga", "O", "O", "O", "O", "Ga", "Ga", "Ga", "Ga", "O", "O", "O", "O", "O", "O", "O", "O", "Ga", "Ga", "Ga", "Ga", "O", "O", "Ga", "Ga", "O", "Ga", "O", "Ga", "O", "O", "O", "O", "O", "O", "O", "Mg", "Ca", "O", "Mg", "Mg", "Mg", "Mg", "O", "Ca", "Ga", "Ca", "Mg", "Mg", "Mg", "Ca", "Ca", "Mg", "Mg", "Mg", "Mg", "Mg", "Ca", "Ca", "Mg", "Mg", "Mg", "Ca", "Ca", "Mg", "Mg", "Mg"], "cartesian_positions_angstrom": [[7.438, 6.503, -14.606], [6.277, 11.608, -14.129], [6.083, 0.063, -13.635], [4.627, 11.135, -12.569], [7.652, 11.139, -12.537], [4.522, 7.796, -12.357], [3.016, 4.805, -12.309], [6.15, 5.021, -12.213], [6.046, 1.842, -12.22], [7.567, 8.035, -12.042], [2.948, 9.618, -12.004], [6.196, 9.595, -11.953], [4.64, 3.824, -11.797], [1.47, 3.733, -11.774], [4.599, 0.056, -10.874], [3.052, 6.362, -10.922], [6.073, 6.458, -10.868], [1.471, 0.161, -10.78], [3.036, 9.517, -10.109], [6.086, 9.468, -10.066], [4.543, 8.47, -9.992], [4.538, 3.328, -10.026], [7.619, 8.434, -9.964], [1.547, 3.258, -9.999], [6.056, 2.281, -9.911], [3.068, 2.28, -9.847], [3.059, 0.382, -9.679], [7.608, 6.526, -9.531], [4.551, 6.557, -9.532], [6.075, 0.368, -9.508], [6.076, 10.829, -8.877], [1.52, 4.695, -8.86], [4.558, 4.72, -8.848], [3.036, 10.791, -8.834], [3.039, 6.752, -8.181], [6.081, 6.752, -8.178], [4.564, 0.589, -8.166], [1.507, 0.596, -8.136], [4.562, 11.006, -7.388], [7.592, 10.997, -7.388], [6.076, 4.867, -7.385], [3.041, 4.866, -7.377], [4.565, 9.065, -7.226], [7.589, 9.064, -7.222], [6.075, 2.941, -7.205], [3.036, 2.946, -7.176], [4.555, 1.934, -6.826], [1.517, 1.935, -6.813], [3.039, 8.098, -6.82], [6.076, 8.08, -6.811], [6.079, 11.33, -6.279], [4.56, 5.232, -6.276], [3.036, 11.322, -6.277], [1.518, 5.228, -6.28], [3.038, 7.62, -5.071], [1.517, 1.485, -5.058], [6.076, 7.613, -5.063], [4.557, 1.485, -5.067], [6.076, 10.878, -4.484], [4.557, 4.751, -4.484], [3.038, 10.878, -4.484], [1.519, 4.751, -4.484], [3.038, 3.757, -4.196], [4.557, 9.885, -4.196], [6.076, 3.757, -4.196], [7.596, 9.885, -4.196], [3.038, 1.848, -3.866], [4.557, 7.976, -3.866], [6.076, 1.848, -3.866], [7.596, 7.976, -3.866], [6.076, 12.213, -3.178], [4.557, 6.085, -3.178], [3.038, 12.213, -3.178], [1.519, 6.085, -3.178], [3.038, 8.141, -2.462], [1.519, 2.013, -2.462], [6.076, 8.141, -2.462], [4.557, 2.013, -2.462], [3.038, 6.251, -1.775], [1.519, 0.123, -1.775], [6.076, 6.251, -1.775], [4.557, 0.123, -1.775], [3.038, 4.341, -1.445], [4.557, 10.469, -1.445], [6.076, 4.341, -1.445], [7.596, 10.469, -1.445], [3.038, 9.476, -1.156], [1.519, 3.348, -1.156], [6.076, 9.476, -1.156], [4.557, 3.348, -1.156], [3.038, 0.476, -0.616], [4.557, 6.604, -0.616], [6.076, 0.476, -0.616], [7.596, 6.604, -0.616], [3.038, 9.008, 0.616], [1.519, 2.88, 0.616], [6.076, 9.008, 0.616], [4.557, 2.88, 0.616], [3.038, 0.008, 1.156], [4.557, 6.136, 1.156], [6.076, 0.008, 1.156], [7.596, 6.136, 1.156], [3.038, 5.143, 1.445], [4.557, 11.271, 1.445], [6.076, 5.143, 1.445], [7.596, 11.271, 1.445], [3.038, 3.233, 1.775], [4.557, 9.361, 1.775], [6.076, 3.233, 1.775], [7.596, 9.361, 1.775], [3.038, 1.343, 2.462], [4.557, 7.471, 2.462], [6.076, 1.343, 2.462], [7.596, 7.471, 2.462], [3.038, 9.527, 3.178], [1.519, 3.399, 3.178], [6.076, 9.527, 3.178], [4.557, 3.399, 3.178], [3.038, 7.636, 3.866], [1.519, 1.509, 3.866], [6.076, 7.636, 3.866], [4.557, 1.509, 3.866], [3.038, 5.727, 4.196], [4.557, 11.855, 4.196], [6.076, 5.727, 4.196], [7.596, 11.855, 4.196], [3.038, 10.861, 4.484], [1.519, 4.734, 4.484], [6.076, 10.861, 4.484], [4.557, 4.734, 4.484], [3.037, 1.892, 5.049], [4.559, 7.988, 5.064], [6.078, 1.888, 5.055], [7.595, 7.969, 5.07], [3.043, 10.377, 6.271], [1.516, 4.325, 6.3], [6.069, 10.381, 6.27], [4.564, 4.291, 6.281], [3.037, 1.413, 6.795], [6.075, 1.412, 6.805], [4.559, 7.552, 6.82], [7.598, 7.511, 6.826], [4.555, 0.414, 7.148], [1.519, 0.425, 7.17], [3.055, 6.552, 7.24], [6.062, 6.564, 7.272], [7.596, 10.735, 7.374], [3.046, 4.632, 7.392], [4.554, 10.755, 7.392], [6.075, 4.643, 7.408], [3.018, 2.764, 8.125], [7.589, 8.851, 8.143], [6.091, 2.766, 8.14], [4.566, 8.852, 8.192], [6.06, 10.933, 8.802], [3.059, 10.921, 8.819], [4.56, 4.738, 8.848], [1.496, 4.887, 8.959], [1.516, 2.992, 9.45], [6.093, 9.092, 9.535], [3.029, 9.074, 9.566], [4.573, 2.91, 9.609], [4.584, 1.028, 9.824], [1.509, 1.012, 9.901], [3.079, 0.037, 10.007], [4.527, 6.086, 10.026], [3.051, 7.175, 10.066], [9.089, 12.243, 10.077], [6.022, 7.196, 10.213], [7.594, 6.191, 10.31], [7.592, 9.462, 10.671], [2.994, 3.138, 10.757], [4.552, 9.363, 10.823], [6.129, 3.117, 10.829], [6.117, 12.001, 11.872], [4.578, 5.642, 11.873], [3.021, 11.888, 11.94], [4.942, 7.755, 12.072], [1.625, 1.652, 12.086], [1.563, 5.59, 12.1], [7.567, 10.546, 12.232], [4.611, 10.716, 12.267], [3.121, 4.367, 12.271], [6.071, 4.414, 12.293], [3.213, 2.989, 13.706], [4.514, 1.099, 13.592], [6.028, 9.314, 14.096], [7.512, 6.624, 14.276], [1.492, 2.799, 14.868], [4.616, 11.489, 15.298], [4.438, 7.97, 15.593], [4.43, 4.106, 15.483], [7.64, 10.028, 16.409], [2.99, 1.157, 17.21], [6.007, 1.114, 17.064], [1.458, 3.964, 17.591], [6.014, 6.689, 17.906], [2.981, 6.709, 17.807], [4.526, 10.17, 18.562], [4.494, 3.696, 19.176], [7.522, 11.827, 19.43], [7.582, 8.644, 19.685], [1.56, 5.462, 20.391], [1.401, 1.503, 20.429], [4.589, 7.413, 21.256], [2.909, 10.431, 21.819], [5.967, 10.403, 21.832], [4.477, 1.431, 21.751]]}, "structure_relaxed_in_r2scan": {"lattice_angstrom": [[6.077, 0.0, 0.0], [3.038, 12.256, 0.0], [-1.945, -2.549, 36.998]], "species": ["Mg", "O", "O", "Ca", "Mg", "Ca", "Mg", "Mg", "Ca", "Mg", "O", "O", "O", "O", "O", "O", "O", "O", "Ga", "Ga", "O", "Ga", "O", "Ga", "O", "O", "Ga", "Ga", "Ga", "Ga", "O", "O", "O", "O", "O", "O", "O", "O", "Ga", "Ga", "Ga", "Ga", "O", "O", "O", "O", "Ga", "Ga", "Ga", "Ga", "O", "O", "O", "O", "O", "O", "O", "O", "Ga", "Ga", "Ga", "Ga", "O", "O", "O", "O", "Ga", "Ga", "Ga", "Ga", "O", "O", "O", "O", "O", "O", "O", "O", "Ga", "Ga", "Ga", "Ga", "O", "O", "O", "O", "Ga", "Ga", "Ga", "Ga", "O", "O", "O", "O", "O", "O", "O", "O", "Ga", "Ga", "Ga", "Ga", "O", "O", "O", "O", "Ga", "Ga", "Ga", "Ga", "O", "O", "O", "O", "O", "O", "O", "O", "Ga", "Ga", "Ga", "Ga", "O", "O", "O", "O", "Ga", "Ga", "Ga", "Ga", "O", "O", "O", "O", "O", "O", "O", "O", "Ga", "Ga", "Ga", "Ga", "O", "O", "O", "O", "Ga", "Ga", "Ga", "Ga", "O", "O", "O", "O", "O", "O", "O", "O", "Ga", "Ga", "Ga", "Ga", "O", "O", "Ga", "Ga", "O", "Ga", "O", "Ga", "O", "O", "O", "O", "O", "O", "O", "Mg", "Ca", "O", "Mg", "Mg", "Mg", "Mg", "O", "Ca", "Ga", "Ca", "Mg", "Mg", "Mg", "Ca", "Ca", "Mg", "Mg", "Mg", "Mg", "Mg", "Ca", "Ca", "Mg", "Mg", "Mg", "Ca", "Ca", "Mg", "Mg", "Mg"], "cartesian_positions_angstrom": [[7.512, 6.572, -14.59], [6.315, 11.718, -14.118], [6.068, 0.128, -13.592], [4.615, 11.159, -12.643], [7.655, 11.245, -12.556], [4.488, 7.773, -12.405], [3.012, 4.746, -12.439], [6.131, 5.035, -12.271], [6.062, 1.915, -12.257], [7.55, 8.216, -12.188], [2.949, 9.676, -11.976], [6.178, 9.685, -11.918], [4.631, 3.805, -11.795], [1.457, 3.756, -11.748], [4.598, 0.082, -10.84], [3.08, 6.278, -10.848], [6.042, 6.364, -10.797], [1.478, 0.14, -10.768], [3.032, 9.494, -10.114], [6.074, 9.458, -10.071], [4.54, 8.446, -9.999], [4.531, 3.324, -10.042], [7.608, 8.412, -10.005], [1.541, 3.269, -10.002], [6.056, 2.28, -9.886], [3.056, 2.284, -9.792], [3.054, 0.383, -9.696], [7.617, 6.494, -9.614], [4.547, 6.516, -9.543], [6.074, 0.368, -9.532], [6.079, 10.816, -8.855], [1.52, 4.686, -8.817], [4.555, 4.68, -8.796], [3.031, 10.78, -8.828], [3.036, 6.74, -8.156], [6.074, 6.738, -8.148], [4.569, 0.582, -8.138], [1.496, 0.584, -8.111], [4.56, 11.003, -7.401], [7.589, 10.996, -7.403], [6.076, 4.874, -7.394], [3.037, 4.868, -7.386], [4.562, 9.065, -7.175], [7.588, 9.062, -7.18], [6.076, 2.945, -7.134], [3.034, 2.946, -7.098], [4.556, 1.931, -6.83], [1.516, 1.928, -6.814], [3.036, 8.079, -6.83], [6.075, 8.063, -6.821], [6.077, 11.328, -6.264], [4.557, 5.235, -6.253], [3.034, 11.315, -6.263], [1.518, 5.232, -6.256], [3.038, 7.639, -5.046], [1.518, 1.491, -5.031], [6.077, 7.633, -5.039], [4.559, 1.495, -5.041], [6.076, 10.878, -4.484], [4.557, 4.751, -4.484], [3.038, 10.878, -4.484], [1.519, 4.751, -4.484], [3.038, 3.757, -4.196], [4.557, 9.885, -4.196], [6.076, 3.757, -4.196], [7.596, 9.885, -4.196], [3.038, 1.848, -3.866], [4.557, 7.976, -3.866], [6.076, 1.848, -3.866], [7.596, 7.976, -3.866], [6.076, 12.213, -3.178], [4.557, 6.085, -3.178], [3.038, 12.213, -3.178], [1.519, 6.085, -3.178], [3.038, 8.141, -2.462], [1.519, 2.013, -2.462], [6.076, 8.141, -2.462], [4.557, 2.013, -2.462], [3.038, 6.251, -1.775], [1.519, 0.123, -1.775], [6.076, 6.251, -1.775], [4.557, 0.123, -1.775], [3.038, 4.341, -1.445], [4.557, 10.469, -1.445], [6.076, 4.341, -1.445], [7.596, 10.469, -1.445], [3.038, 9.476, -1.156], [1.519, 3.348, -1.156], [6.076, 9.476, -1.156], [4.557, 3.348, -1.156], [3.038, 0.476, -0.616], [4.557, 6.604, -0.616], [6.076, 0.476, -0.616], [7.596, 6.604, -0.616], [3.038, 9.008, 0.616], [1.519, 2.88, 0.616], [6.076, 9.008, 0.616], [4.557, 2.88, 0.616], [3.038, 0.008, 1.156], [4.557, 6.136, 1.156], [6.076, 0.008, 1.156], [7.596, 6.136, 1.156], [3.038, 5.143, 1.445], [4.557, 11.271, 1.445], [6.076, 5.143, 1.445], [7.596, 11.271, 1.445], [3.038, 3.233, 1.775], [4.557, 9.361, 1.775], [6.076, 3.233, 1.775], [7.596, 9.361, 1.775], [3.038, 1.343, 2.462], [4.557, 7.471, 2.462], [6.076, 1.343, 2.462], [7.596, 7.471, 2.462], [3.038, 9.527, 3.178], [1.519, 3.399, 3.178], [6.076, 9.527, 3.178], [4.557, 3.399, 3.178], [3.038, 7.636, 3.866], [1.519, 1.509, 3.866], [6.076, 7.636, 3.866], [4.557, 1.509, 3.866], [3.038, 5.727, 4.196], [4.557, 11.855, 4.196], [6.076, 5.727, 4.196], [7.596, 11.855, 4.196], [3.038, 10.861, 4.484], [1.519, 4.734, 4.484], [6.076, 10.861, 4.484], [4.557, 4.734, 4.484], [3.037, 1.876, 5.026], [4.56, 7.983, 5.036], [6.078, 1.872, 5.03], [7.594, 7.966, 5.042], [3.048, 10.38, 6.253], [1.52, 4.32, 6.277], [6.073, 10.387, 6.254], [4.564, 4.29, 6.263], [3.04, 1.423, 6.801], [6.076, 1.422, 6.809], [4.561, 7.562, 6.816], [7.599, 7.525, 6.824], [4.557, 0.411, 7.084], [1.521, 0.426, 7.111], [3.055, 6.554, 7.16], [6.066, 6.563, 7.201], [7.602, 10.737, 7.388], [3.045, 4.636, 7.407], [4.559, 10.758, 7.402], [6.08, 4.64, 7.412], [3.016, 2.771, 8.103], [7.59, 8.868, 8.112], [6.104, 2.774, 8.112], [4.573, 8.865, 8.161], [6.066, 10.954, 8.786], [3.068, 10.938, 8.787], [4.565, 4.761, 8.815], [1.514, 4.89, 8.908], [1.528, 3.001, 9.467], [6.101, 9.101, 9.548], [3.049, 9.08, 9.578], [4.587, 2.931, 9.63], [4.595, 1.041, 9.775], [1.521, 1.036, 9.89], [3.088, 0.056, 10.022], [4.536, 6.108, 10.021], [3.042, 7.175, 9.991], [9.103, 12.259, 10.071], [6.045, 7.204, 10.161], [7.6, 6.181, 10.312], [7.612, 9.498, 10.627], [3.009, 3.169, 10.741], [4.569, 9.354, 10.793], [6.146, 3.172, 10.781], [6.126, 12.004, 11.852], [4.589, 5.645, 11.822], [3.043, 11.862, 11.886], [4.999, 7.739, 12.136], [1.617, 1.644, 12.137], [1.561, 5.579, 12.077], [7.58, 10.532, 12.239], [4.626, 10.702, 12.303], [3.129, 4.378, 12.302], [6.063, 4.404, 12.348], [3.147, 2.952, 13.699], [4.453, 1.031, 13.747], [6.083, 9.316, 14.082], [7.504, 6.622, 14.355], [1.482, 2.778, 14.924], [4.635, 11.486, 15.318], [4.485, 7.931, 15.585], [4.42, 4.102, 15.512], [7.653, 10.006, 16.434], [2.98, 1.149, 17.343], [6.015, 1.039, 17.155], [1.449, 3.932, 17.662], [5.973, 6.614, 17.975], [2.944, 6.732, 17.829], [4.5, 10.142, 18.646], [4.498, 3.647, 19.296], [7.511, 11.781, 19.523], [7.496, 8.62, 19.769], [1.446, 5.459, 20.524], [1.468, 1.499, 20.607], [4.486, 7.368, 21.322], [2.872, 10.404, 21.947], [5.885, 10.29, 21.938], [4.591, 1.242, 21.905]]}}, {"contact_face": "(10-11)", "contact_strains_percent": [3.5, 0.9], "area_angstrom2": 74.5, "formula": "Ca12Ga65Mg21O107", "electron_barrier_eV": -0.1, "hole_barrier_eV": 4.29, "interface_energy_J_per_m2": -3.61, "rough_electron_barriers_at_the_semiconductors_upper_and_lower_faces_from_the_field_in_its_middle_eV": [0.01, -0.21], "k_mesh": [4, 2, 1], "largest_force_eV_per_angstrom": 0.071, "relaxation_settled": true, "thickest_mixed_layer_angstrom": 2.7, "contact_atoms": 33, "contact_atoms_over_3.6_angstrom_from_the_semiconductors": 10, "structure_from_the_learned_potential": {"lattice_angstrom": [[-1.519, 6.128, 0.0], [-12.153, 0.0, 0.0], [1.428, -0.084, 36.107]], "species": ["Mg", "Mg", "Ga", "O", "Ca", "Ca", "Mg", "Mg", "Ca", "Ca", "Mg", "O", "O", "O", "O", "O", "O", "O", "O", "Ga", "Ga", "Ga", "Ga", "O", "O", "O", "O", "Ga", "Ga", "Ga", "Ga", "O", "O", "O", "O", "O", "O", "O", "O", "Ga", "Ga", "Ga", "Ga", "O", "O", "O", "O", "Ga", "Ga", "Ga", "Ga", "O", "O", "O", "O", "O", "O", "O", "O", "Ga", "Ga", "Ga", "Ga", "O", "O", "O", "O", "Ga", "Ga", "Ga", "Ga", "O", "O", "O", "O", "O", "O", "O", "O", "Ga", "Ga", "Ga", "Ga", "O", "O", "O", "O", "Ga", "Ga", "Ga", "Ga", "O", "O", "O", "O", "O", "O", "O", "O", "Ga", "Ga", "Ga", "Ga", "O", "O", "O", "O", "Ga", "Ga", "Ga", "Ga", "O", "O", "O", "O", "O", "O", "O", "O", "Ga", "Ga", "Ga", "Ga", "O", "O", "O", "O", "Ga", "Ga", "Ga", "Ga", "O", "O", "O", "O", "O", "O", "O", "O", "Ga", "Ga", "Ga", "Ga", "O", "O", "O", "O", "Ga", "Ga", "Ga", "Ga", "O", "O", "O", "O", "O", "O", "O", "O", "Ga", "Ga", "Ga", "Ga", "O", "O", "O", "Ga", "O", "Ga", "Ga", "Ga", "O", "O", "O", "O", "O", "O", "Mg", "O", "O", "Ca", "Ca", "Mg", "Ca", "Mg", "Mg", "O", "O", "Mg", "Ca", "Mg", "Mg", "Mg", "Mg", "Mg", "Ca", "Ca", "Mg", "Mg", "Mg", "Ca", "Ca", "Mg", "Mg", "Mg"], "cartesian_positions_angstrom": [[-10.931, 3.104, -15.279], [-10.346, 0.037, -15.06], [-1.314, 0.45, -14.972], [-1.908, 0.517, -13.162], [-6.117, 4.914, -12.78], [-3.484, 1.891, -12.417], [-9.28, 4.893, -12.359], [-12.157, 4.894, -12.299], [-8.879, 1.754, -12.303], [-12.297, 1.692, -12.255], [-3.024, 5.047, -12.156], [-7.772, 3.731, -11.93], [-10.701, 3.589, -11.876], [-1.549, 3.712, -11.861], [-4.485, 3.821, -11.828], [-4.51, 0.19, -10.925], [-7.689, 0.143, -10.926], [-10.654, 0.204, -10.897], [-1.444, 0.122, -10.629], [-7.588, 3.352, -10.114], [-4.616, 3.34, -10.046], [-10.645, 3.281, -10.023], [-1.567, 3.33, -10.016], [-3.078, 2.295, -9.993], [-6.109, 2.304, -9.971], [-9.104, 2.285, -9.974], [-12.192, 2.296, -9.923], [-6.072, 0.4, -9.748], [-3.05, 0.387, -9.549], [-9.124, 0.376, -9.549], [-12.15, 0.394, -9.434], [-7.602, 4.732, -8.931], [-10.657, 4.675, -8.862], [-4.573, 4.683, -8.827], [-1.49, 4.666, -8.795], [-4.555, 0.615, -8.197], [-7.615, 0.6, -8.203], [-10.626, 0.614, -8.164], [-1.524, 0.605, -8.088], [-9.106, 4.884, -7.415], [-6.082, 4.883, -7.408], [-12.148, 4.841, -7.369], [-3.049, 4.867, -7.353], [-9.111, 2.944, -7.238], [-3.04, 2.937, -7.21], [-6.084, 2.943, -7.223], [-12.146, 2.921, -7.188], [-7.595, 1.937, -6.847], [-4.568, 1.94, -6.838], [-10.617, 1.954, -6.805], [-1.526, 1.953, -6.787], [-1.512, 5.213, -6.267], [-10.626, 5.207, -6.284], [-7.598, 5.211, -6.292], [-4.574, 5.216, -6.269], [-10.629, 1.481, -5.06], [-7.599, 1.494, -5.08], [-4.56, 1.495, -5.075], [-1.52, 1.484, -5.045], [-1.519, 4.751, -4.484], [-10.634, 4.751, -4.484], [-7.596, 4.751, -4.484], [-4.557, 4.751, -4.484], [-12.153, 3.757, -4.196], [-9.115, 3.757, -4.196], [-6.076, 3.757, -4.196], [-3.038, 3.757, -4.196], [-12.153, 1.848, -3.866], [-9.115, 1.848, -3.866], [-6.076, 1.848, -3.866], [-3.038, 1.848, -3.866], [-1.519, 6.085, -3.178], [-10.634, 6.085, -3.178], [-7.596, 6.085, -3.178], [-4.557, 6.085, -3.178], [-10.634, 2.013, -2.462], [-7.596, 2.013, -2.462], [-4.557, 2.013, -2.462], [-1.519, 2.013, -2.462], [-10.634, 0.123, -1.775], [-7.596, 0.123, -1.775], [-4.557, 0.123, -1.775], [-1.519, 0.123, -1.775], [-12.153, 4.341, -1.445], [-9.115, 4.341, -1.445], [-6.076, 4.341, -1.445], [-3.038, 4.341, -1.445], [-10.634, 3.348, -1.156], [-7.596, 3.348, -1.156], [-4.557, 3.348, -1.156], [-1.519, 3.348, -1.156], [-12.153, 0.476, -0.616], [-9.115, 0.476, -0.616], [-6.076, 0.476, -0.616], [-3.038, 0.476, -0.616], [-10.634, 2.88, 0.616], [-7.596, 2.88, 0.616], [-4.557, 2.88, 0.616], [-1.519, 2.88, 0.616], [-12.153, 0.008, 1.156], [-9.115, 0.008, 1.156], [-6.076, 0.008, 1.156], [-3.038, 0.008, 1.156], [-12.153, 5.143, 1.445], [-9.115, 5.143, 1.445], [-6.076, 5.143, 1.445], [-3.038, 5.143, 1.445], [-12.153, 3.233, 1.775], [-9.115, 3.233, 1.775], [-6.076, 3.233, 1.775], [-3.038, 3.233, 1.775], [-12.153, 1.343, 2.462], [-9.115, 1.343, 2.462], [-6.076, 1.343, 2.462], [-3.038, 1.343, 2.462], [-10.634, 3.399, 3.178], [-7.596, 3.399, 3.178], [-4.557, 3.399, 3.178], [-1.519, 3.399, 3.178], [-10.634, 1.509, 3.866], [-7.596, 1.509, 3.866], [-4.557, 1.509, 3.866], [-1.519, 1.509, 3.866], [-12.153, 5.727, 4.196], [-9.115, 5.727, 4.196], [-6.076, 5.727, 4.196], [-3.038, 5.727, 4.196], [-10.634, 4.734, 4.484], [-7.596, 4.734, 4.484], [-4.557, 4.734, 4.484], [-1.519, 4.734, 4.484], [-12.154, 1.872, 5.048], [-9.108, 1.882, 5.059], [-6.075, 1.872, 5.061], [-3.044, 1.873, 5.041], [-10.625, 4.283, 6.283], [-7.596, 4.312, 6.312], [-4.568, 4.293, 6.282], [-1.517, 4.277, 6.269], [-3.037, 1.384, 6.775], [-6.084, 1.4, 6.81], [-12.147, 1.404, 6.797], [-9.108, 1.424, 6.816], [-10.623, 0.434, 7.175], [-7.598, 0.434, 7.21], [-1.519, 0.428, 7.189], [-4.562, 0.445, 7.246], [-3.033, 4.636, 7.381], [-12.148, 4.646, 7.391], [-6.075, 4.649, 7.423], [-9.129, 4.644, 7.431], [-3.045, 2.716, 8.094], [-12.149, 2.754, 8.105], [-6.074, 2.73, 8.164], [-9.1, 2.746, 8.177], [-1.536, 4.827, 8.802], [-4.582, 4.803, 8.826], [-10.598, 4.808, 8.864], [-7.58, 4.798, 8.95], [-4.555, 2.849, 9.426], [-1.499, 2.954, 9.434], [-10.64, 2.902, 9.527], [-7.598, 2.948, 9.577], [-10.681, 1.008, 9.948], [-7.575, 1.004, 10.004], [-1.474, 1.071, 10.012], [-4.455, 6.121, 10.078], [-4.516, 0.966, 10.156], [-10.672, 6.139, 10.138], [-1.523, 6.069, 10.174], [-7.606, 6.057, 10.278], [-3.109, 3.328, 10.609], [-12.143, 3.336, 10.688], [-6.059, 3.132, 10.838], [-9.111, 3.136, 10.87], [-1.497, 5.494, 11.931], [-4.442, 5.754, 11.973], [-4.615, 3.813, 11.954], [-10.661, 5.974, 11.996], [-7.585, 6.084, 12.182], [-7.67, 1.718, 12.285], [-1.644, 3.24, 12.336], [-4.358, 0.899, 12.322], [-10.688, 3.746, 12.412], [-10.783, 0.458, 12.898], [-1.345, 0.144, 13.129], [-3.791, 2.52, 13.137], [-12.271, 1.796, 13.275], [-7.818, 5.122, 13.92], [-3.794, 2.883, 15.218], [-12.173, 2.067, 15.24], [-13.035, 5.123, 15.559], [-9.092, 1.359, 15.623], [-6.926, 3.603, 16.343], [-6.122, 0.546, 16.452], [-4.161, 5.948, 17.034], [-10.154, 4.384, 17.469], [-1.602, 3.271, 17.758], [-4.811, 2.504, 18.411], [-7.882, 1.701, 18.643], [-11.298, 0.821, 18.431], [-6.944, 5.252, 19.73], [-3.236, 4.484, 20.085], [-2.479, 1.397, 20.116], [-12.45, 3.676, 20.538]]}, "structure_relaxed_in_r2scan": {"lattice_angstrom": [[-1.519, 6.128, 0.0], [-12.153, 0.0, 0.0], [1.672, -0.404, 36.063]], "species": ["Mg", "Mg", "Ga", "O", "Ca", "Ca", "Mg", "Mg", "Ca", "Ca", "Mg", "O", "O", "O", "O", "O", "O", "O", "O", "Ga", "Ga", "Ga", "Ga", "O", "O", "O", "O", "Ga", "Ga", "Ga", "Ga", "O", "O", "O", "O", "O", "O", "O", "O", "Ga", "Ga", "Ga", "Ga", "O", "O", "O", "O", "Ga", "Ga", "Ga", "Ga", "O", "O", "O", "O", "O", "O", "O", "O", "Ga", "Ga", "Ga", "Ga", "O", "O", "O", "O", "Ga", "Ga", "Ga", "Ga", "O", "O", "O", "O", "O", "O", "O", "O", "Ga", "Ga", "Ga", "Ga", "O", "O", "O", "O", "Ga", "Ga", "Ga", "Ga", "O", "O", "O", "O", "O", "O", "O", "O", "Ga", "Ga", "Ga", "Ga", "O", "O", "O", "O", "Ga", "Ga", "Ga", "Ga", "O", "O", "O", "O", "O", "O", "O", "O", "Ga", "Ga", "Ga", "Ga", "O", "O", "O", "O", "Ga", "Ga", "Ga", "Ga", "O", "O", "O", "O", "O", "O", "O", "O", "Ga", "Ga", "Ga", "Ga", "O", "O", "O", "O", "Ga", "Ga", "Ga", "Ga", "O", "O", "O", "O", "O", "O", "O", "O", "Ga", "Ga", "Ga", "Ga", "O", "O", "O", "Ga", "O", "Ga", "Ga", "Ga", "O", "O", "O", "O", "O", "O", "Mg", "O", "O", "Ca", "Ca", "Mg", "Ca", "Mg", "Mg", "O", "O", "Mg", "Ca", "Mg", "Mg", "Mg", "Mg", "Mg", "Ca", "Ca", "Mg", "Mg", "Mg", "Ca", "Ca", "Mg", "Mg", "Mg"], "cartesian_positions_angstrom": [[-11.149, 3.284, -15.28], [-10.65, 0.211, -15.077], [-1.582, 0.973, -14.974], [-1.929, 0.576, -13.126], [-6.091, 4.826, -12.879], [-3.588, 1.84, -12.436], [-9.217, 4.941, -12.452], [-12.139, 4.944, -12.35], [-8.816, 1.779, -12.402], [-12.33, 1.754, -12.284], [-2.987, 5.047, -12.226], [-7.737, 3.726, -11.916], [-10.67, 3.645, -11.869], [-1.506, 3.746, -11.825], [-4.459, 3.836, -11.808], [-4.494, 0.14, -10.894], [-7.671, 0.121, -10.877], [-10.641, 0.159, -10.802], [-1.427, 0.073, -10.616], [-7.571, 3.338, -10.124], [-4.585, 3.342, -10.051], [-10.625, 3.298, -10.058], [-1.545, 3.33, -10.024], [-3.057, 2.283, -9.968], [-6.081, 2.298, -9.927], [-9.092, 2.28, -9.978], [-12.166, 2.294, -9.906], [-6.059, 0.381, -9.782], [-3.029, 0.369, -9.575], [-9.109, 0.37, -9.566], [-12.12, 0.379, -9.465], [-7.591, 4.711, -8.902], [-10.637, 4.656, -8.828], [-4.558, 4.669, -8.793], [-1.486, 4.646, -8.756], [-4.536, 0.6, -8.168], [-7.619, 0.594, -8.167], [-10.621, 0.599, -8.124], [-1.504, 0.597, -8.073], [-9.101, 4.883, -7.429], [-6.077, 4.882, -7.42], [-12.141, 4.842, -7.377], [-3.04, 4.868, -7.367], [-9.104, 2.945, -7.177], [-3.037, 2.938, -7.142], [-6.078, 2.944, -7.155], [-12.142, 2.924, -7.12], [-7.589, 1.929, -6.846], [-4.562, 1.928, -6.842], [-10.614, 1.945, -6.809], [-1.521, 1.943, -6.794], [-1.506, 5.215, -6.246], [-10.621, 5.204, -6.263], [-7.593, 5.209, -6.275], [-4.566, 5.216, -6.251], [-10.628, 1.498, -5.035], [-7.597, 1.507, -5.051], [-4.559, 1.505, -5.048], [-1.519, 1.498, -5.022], [-1.519, 4.751, -4.484], [-10.634, 4.751, -4.484], [-7.596, 4.751, -4.484], [-4.557, 4.751, -4.484], [-12.153, 3.757, -4.196], [-9.115, 3.757, -4.196], [-6.076, 3.757, -4.196], [-3.038, 3.757, -4.196], [-12.153, 1.848, -3.866], [-9.115, 1.848, -3.866], [-6.076, 1.848, -3.866], [-3.038, 1.848, -3.866], [-1.519, 6.085, -3.178], [-10.634, 6.085, -3.178], [-7.596, 6.085, -3.178], [-4.557, 6.085, -3.178], [-10.634, 2.013, -2.462], [-7.596, 2.013, -2.462], [-4.557, 2.013, -2.462], [-1.519, 2.013, -2.462], [-10.634, 0.123, -1.775], [-7.596, 0.123, -1.775], [-4.557, 0.123, -1.775], [-1.519, 0.123, -1.775], [-12.153, 4.341, -1.445], [-9.115, 4.341, -1.445], [-6.076, 4.341, -1.445], [-3.038, 4.341, -1.445], [-10.634, 3.348, -1.156], [-7.596, 3.348, -1.156], [-4.557, 3.348, -1.156], [-1.519, 3.348, -1.156], [-12.153, 0.476, -0.616], [-9.115, 0.476, -0.616], [-6.076, 0.476, -0.616], [-3.038, 0.476, -0.616], [-10.634, 2.88, 0.616], [-7.596, 2.88, 0.616], [-4.557, 2.88, 0.616], [-1.519, 2.88, 0.616], [-12.153, 0.008, 1.156], [-9.115, 0.008, 1.156], [-6.076, 0.008, 1.156], [-3.038, 0.008, 1.156], [-12.153, 5.143, 1.445], [-9.115, 5.143, 1.445], [-6.076, 5.143, 1.445], [-3.038, 5.143, 1.445], [-12.153, 3.233, 1.775], [-9.115, 3.233, 1.775], [-6.076, 3.233, 1.775], [-3.038, 3.233, 1.775], [-12.153, 1.343, 2.462], [-9.115, 1.343, 2.462], [-6.076, 1.343, 2.462], [-3.038, 1.343, 2.462], [-10.634, 3.399, 3.178], [-7.596, 3.399, 3.178], [-4.557, 3.399, 3.178], [-1.519, 3.399, 3.178], [-10.634, 1.509, 3.866], [-7.596, 1.509, 3.866], [-4.557, 1.509, 3.866], [-1.519, 1.509, 3.866], [-12.153, 5.727, 4.196], [-9.115, 5.727, 4.196], [-6.076, 5.727, 4.196], [-3.038, 5.727, 4.196], [-10.634, 4.734, 4.484], [-7.596, 4.734, 4.484], [-4.557, 4.734, 4.484], [-1.519, 4.734, 4.484], [-12.153, 1.86, 5.021], [-9.11, 1.868, 5.031], [-6.08, 1.864, 5.031], [-3.041, 1.861, 5.014], [-10.624, 4.285, 6.265], [-7.6, 4.314, 6.294], [-4.57, 4.289, 6.261], [-1.521, 4.277, 6.249], [-3.04, 1.385, 6.774], [-6.09, 1.413, 6.808], [-12.151, 1.396, 6.792], [-9.114, 1.425, 6.812], [-10.624, 0.42, 7.098], [-7.602, 0.431, 7.146], [-1.52, 0.416, 7.111], [-4.571, 0.429, 7.118], [-3.043, 4.632, 7.405], [-12.153, 4.636, 7.405], [-6.075, 4.653, 7.445], [-9.124, 4.645, 7.451], [-3.045, 2.725, 8.057], [-12.155, 2.744, 8.072], [-6.089, 2.749, 8.121], [-9.107, 2.747, 8.14], [-1.532, 4.816, 8.773], [-4.578, 4.813, 8.812], [-10.612, 4.803, 8.834], [-7.605, 4.814, 8.939], [-4.571, 2.838, 9.424], [-1.518, 2.93, 9.441], [-10.643, 2.878, 9.518], [-7.61, 2.961, 9.583], [-10.671, 0.981, 9.881], [-7.574, 1.013, 9.984], [-1.496, 1.038, 9.968], [-4.515, 6.129, 10.144], [-4.538, 0.965, 9.929], [-10.654, 6.13, 10.139], [-1.53, 6.068, 10.167], [-7.569, 6.106, 10.306], [-3.107, 3.301, 10.583], [-12.161, 3.28, 10.646], [-6.069, 3.14, 10.782], [-9.138, 3.114, 10.824], [-1.467, 5.451, 11.887], [-4.462, 5.666, 11.964], [-4.613, 3.681, 11.974], [-10.625, 5.91, 11.967], [-7.563, 6.098, 12.179], [-7.641, 1.748, 12.279], [-1.673, 3.175, 12.333], [-4.314, 0.54, 13.008], [-10.752, 3.645, 12.402], [-10.746, 0.373, 12.93], [-1.312, 0.049, 13.141], [-3.752, 2.4, 13.155], [-12.265, 1.75, 13.236], [-8.24, 5.129, 13.846], [-3.735, 3.041, 15.189], [-12.152, 2.064, 15.202], [-13.064, 5.108, 15.548], [-9.051, 1.299, 15.554], [-6.879, 3.652, 16.29], [-6.026, 0.591, 16.327], [-4.17, 6.062, 16.994], [-10.145, 4.33, 17.421], [-1.559, 3.271, 17.796], [-4.778, 2.603, 18.437], [-7.837, 1.652, 18.595], [-11.28, 0.77, 18.437], [-6.902, 5.295, 19.859], [-3.141, 4.699, 19.958], [-2.56, 1.52, 20.264], [-12.427, 3.559, 20.492]]}}, {"contact_face": "(10-11)", "contact_strains_percent": [3.5, 0.9], "area_angstrom2": 74.5, "formula": "Ca12Ga64Mg24O107", "electron_barrier_eV": -0.09, "hole_barrier_eV": 4.28, "interface_energy_J_per_m2": -3.75, "k_mesh": [4, 2, 1], "largest_force_eV_per_angstrom": 0.081, "relaxation_settled": true, "thickest_mixed_layer_angstrom": 2.9, "contact_atoms": 36, "contact_atoms_over_3.6_angstrom_from_the_semiconductors": 15, "structure_from_the_learned_potential": {"lattice_angstrom": [[-1.519, 6.128, 0.0], [-12.153, 0.0, 0.0], [-5.459, 0.406, 36.944]], "species": ["O", "Mg", "O", "Ca", "Mg", "Mg", "Mg", "Mg", "Ca", "Mg", "O", "O", "O", "O", "O", "O", "O", "O", "Ga", "Ga", "O", "Ga", "Ga", "O", "O", "O", "Ga", "Ga", "Ga", "Ga", "O", "O", "O", "O", "O", "O", "O", "O", "Ga", "Ga", "Ga", "Ga", "O", "O", "O", "O", "Ga", "Ga", "Ga", "Ga", "O", "O", "O", "O", "O", "O", "O", "O", "Ga", "Ga", "Ga", "Ga", "O", "O", "O", "O", "Ga", "Ga", "Ga", "Ga", "O", "O", "O", "O", "O", "O", "O", "O", "Ga", "Ga", "Ga", "Ga", "O", "O", "O", "O", "Ga", "Ga", "Ga", "Ga", "O", "O", "O", "O", "O", "O", "O", "O", "Ga", "Ga", "Ga", "Ga", "O", "O", "O", "O", "Ga", "Ga", "Ga", "Ga", "O", "O", "O", "O", "O", "O", "O", "O", "Ga", "Ga", "Ga", "Ga", "O", "O", "O", "O", "Ga", "Ga", "Ga", "Ga", "O", "O", "O", "O", "O", "O", "O", "O", "Ga", "Ga", "Ga", "Ga", "O", "O", "O", "O", "Ga", "Ga", "Ga", "Ga", "O", "O", "O", "O", "O", "O", "O", "O", "Ga", "Ga", "Ga", "Ga", "O", "O", "O", "O", "Ga", "Ga", "Ga", "Ga", "O", "O", "O", "O", "O", "O", "O", "O", "Ca", "Mg", "Mg", "Ca", "Ca", "Ca", "Mg", "O", "Mg", "Mg", "Mg", "Mg", "Mg", "Ca", "Ca", "Mg", "Mg", "Mg", "Ca", "Ca", "Mg", "Mg", "Mg", "Mg", "Mg", "Ca", "Ca", "Mg", "Mg"], "cartesian_positions_angstrom": [[-3.292, 5.56, -14.72], [-12.515, 0.902, -14.641], [-4.404, 1.887, -14.128], [-3.049, 3.63, -13.577], [-5.136, 1.62, -12.311], [-6.17, 4.75, -12.329], [-9.145, 4.895, -12.236], [-12.215, 2.579, -12.218], [-9.059, 1.655, -12.216], [-13.524, 5.767, -11.953], [-4.678, 3.571, -11.927], [-10.52, 3.513, -11.942], [-1.506, 3.837, -11.894], [-7.684, 3.614, -11.844], [-4.587, 0.136, -10.984], [-7.683, 0.135, -10.82], [-10.614, 0.269, -10.76], [-1.366, 0.122, -10.75], [-4.522, 3.331, -10.106], [-1.603, 3.403, -10.075], [-12.188, 2.397, -10.051], [-10.605, 3.349, -10.059], [-7.541, 3.246, -10.028], [-6.021, 2.226, -10.028], [-3.034, 2.289, -9.943], [-9.103, 2.29, -9.873], [-2.983, 0.38, -9.739], [-6.089, 0.359, -9.588], [-9.139, 0.377, -9.486], [-12.161, 0.509, -9.414], [-4.562, 4.713, -8.923], [-7.585, 4.665, -8.883], [-10.638, 4.674, -8.82], [-1.503, 4.705, -8.806], [-4.564, 0.59, -8.222], [-7.589, 0.595, -8.153], [-1.513, 0.628, -8.125], [-10.642, 0.627, -8.112], [-6.065, 4.878, -7.427], [-3.04, 4.881, -7.393], [-9.107, 4.86, -7.375], [-12.167, 4.844, -7.375], [-6.073, 2.932, -7.254], [-12.153, 2.92, -7.207], [-3.054, 2.949, -7.204], [-9.104, 2.937, -7.179], [-4.56, 1.92, -6.859], [-7.58, 1.945, -6.815], [-1.541, 1.964, -6.803], [-10.627, 1.967, -6.782], [-1.522, 5.211, -6.265], [-10.638, 5.205, -6.275], [-7.581, 5.203, -6.285], [-4.563, 5.209, -6.289], [-10.633, 1.481, -5.045], [-7.593, 1.484, -5.062], [-4.562, 1.496, -5.084], [-1.521, 1.492, -5.055], [-1.519, 4.751, -4.484], [-10.634, 4.751, -4.484], [-7.596, 4.751, -4.484], [-4.557, 4.751, -4.484], [-12.153, 3.757, -4.196], [-9.115, 3.757, -4.196], [-6.076, 3.757, -4.196], [-3.038, 3.757, -4.196], [-12.153, 1.848, -3.866], [-9.115, 1.848, -3.866], [-6.076, 1.848, -3.866], [-3.038, 1.848, -3.866], [-1.519, 6.085, -3.178], [-10.634, 6.085, -3.178], [-7.596, 6.085, -3.178], [-4.557, 6.085, -3.178], [-10.634, 2.013, -2.462], [-7.596, 2.013, -2.462], [-4.557, 2.013, -2.462], [-1.519, 2.013, -2.462], [-10.634, 0.123, -1.775], [-7.596, 0.123, -1.775], [-4.557, 0.123, -1.775], [-1.519, 0.123, -1.775], [-12.153, 4.341, -1.445], [-9.115, 4.341, -1.445], [-6.076, 4.341, -1.445], [-3.038, 4.341, -1.445], [-10.634, 3.348, -1.156], [-7.596, 3.348, -1.156], [-4.557, 3.348, -1.156], [-1.519, 3.348, -1.156], [-12.153, 0.476, -0.616], [-9.115, 0.476, -0.616], [-6.076, 0.476, -0.616], [-3.038, 0.476, -0.616], [-10.634, 2.88, 0.616], [-7.596, 2.88, 0.616], [-4.557, 2.88, 0.616], [-1.519, 2.88, 0.616], [-12.153, 0.008, 1.156], [-9.115, 0.008, 1.156], [-6.076, 0.008, 1.156], [-3.038, 0.008, 1.156], [-12.153, 5.143, 1.445], [-9.115, 5.143, 1.445], [-6.076, 5.143, 1.445], [-3.038, 5.143, 1.445], [-12.153, 3.233, 1.775], [-9.115, 3.233, 1.775], [-6.076, 3.233, 1.775], [-3.038, 3.233, 1.775], [-12.153, 1.343, 2.462], [-9.115, 1.343, 2.462], [-6.076, 1.343, 2.462], [-3.038, 1.343, 2.462], [-10.634, 3.399, 3.178], [-7.596, 3.399, 3.178], [-4.557, 3.399, 3.178], [-1.519, 3.399, 3.178], [-10.634, 1.509, 3.866], [-7.596, 1.509, 3.866], [-4.557, 1.509, 3.866], [-1.519, 1.509, 3.866], [-12.153, 5.727, 4.196], [-9.115, 5.727, 4.196], [-6.076, 5.727, 4.196], [-3.038, 5.727, 4.196], [-10.634, 4.734, 4.484], [-7.596, 4.734, 4.484], [-4.557, 4.734, 4.484], [-1.519, 4.734, 4.484], [-12.157, 1.866, 5.062], [-9.111, 1.865, 5.058], [-6.076, 1.875, 5.06], [-3.036, 1.877, 5.06], [-10.633, 4.27, 6.273], [-7.6, 4.27, 6.275], [-4.555, 4.267, 6.278], [-1.52, 4.28, 6.284], [-6.077, 1.405, 6.811], [-9.109, 1.395, 6.81], [-3.035, 1.425, 6.814], [-12.152, 1.41, 6.82], [-10.635, 0.407, 7.163], [-4.551, 0.42, 7.171], [-7.587, 0.409, 7.204], [-1.525, 0.43, 7.223], [-6.087, 4.623, 7.375], [-3.032, 4.628, 7.388], [-9.122, 4.605, 7.398], [-12.142, 4.619, 7.395], [-9.11, 2.738, 8.132], [-12.161, 2.76, 8.143], [-6.082, 2.745, 8.162], [-3.035, 2.754, 8.174], [-4.555, 4.797, 8.838], [-7.562, 4.776, 8.857], [-10.62, 4.775, 8.859], [-1.554, 4.803, 8.884], [-4.562, 2.973, 9.493], [-10.626, 2.9, 9.548], [-7.608, 2.929, 9.56], [-1.482, 2.992, 9.577], [-4.554, 1.063, 9.827], [-10.668, 1.004, 9.849], [-7.634, 1.012, 9.955], [-1.497, 1.095, 10.002], [-3.01, 0.066, 9.996], [-7.617, 6.149, 10.042], [-10.697, 6.118, 10.102], [-1.518, 6.134, 10.136], [-9.066, 3.126, 10.784], [-12.113, 3.216, 10.823], [-6.062, 3.11, 10.888], [-3.037, 3.162, 10.919], [-4.668, 5.781, 11.807], [-7.52, 6.002, 11.885], [-10.714, 5.872, 11.931], [-1.694, 5.825, 11.956], [-4.452, 1.621, 12.104], [-6.233, 4.562, 12.264], [-3.164, 4.613, 12.319], [-10.336, 3.725, 12.462], [-7.694, 1.341, 12.4], [-0.984, 1.889, 12.416], [-10.759, 0.059, 13.046], [-11.158, 1.892, 13.514], [-4.678, 3.29, 14.863], [-3.939, 0.134, 15.084], [-7.747, 4.082, 15.133], [-10.305, 1.989, 15.291], [-10.807, 5.115, 15.67], [-2.156, 5.516, 16.162], [-6.773, 1.141, 16.844], [-2.944, 2.116, 17.072], [-12.154, 2.96, 17.61], [-9.185, 3.803, 17.891], [-5.471, 4.704, 18.048], [-10.109, 0.261, 18.74], [-1.386, 0.886, 19.515], [-2.208, 3.962, 19.519], [-4.415, 1.686, 19.715], [-8.304, 5.621, 20.265], [-7.378, 2.648, 19.982], [-11.094, 3.136, 21.151], [-4.766, 4.865, 21.739], [-1.323, 5.838, 21.934], [-9.018, 0.672, 22.062]]}, "structure_relaxed_in_r2scan": {"lattice_angstrom": [[-1.519, 6.128, 0.0], [-12.153, 0.0, 0.0], [-5.497, 0.196, 37.28]], "species": ["O", "Mg", "O", "Ca", "Mg", "Mg", "Mg", "Mg", "Ca", "Mg", "O", "O", "O", "O", "O", "O", "O", "O", "Ga", "Ga", "O", "Ga", "Ga", "O", "O", "O", "Ga", "Ga", "Ga", "Ga", "O", "O", "O", "O", "O", "O", "O", "O", "Ga", "Ga", "Ga", "Ga", "O", "O", "O", "O", "Ga", "Ga", "Ga", "Ga", "O", "O", "O", "O", "O", "O", "O", "O", "Ga", "Ga", "Ga", "Ga", "O", "O", "O", "O", "Ga", "Ga", "Ga", "Ga", "O", "O", "O", "O", "O", "O", "O", "O", "Ga", "Ga", "Ga", "Ga", "O", "O", "O", "O", "Ga", "Ga", "Ga", "Ga", "O", "O", "O", "O", "O", "O", "O", "O", "Ga", "Ga", "Ga", "Ga", "O", "O", "O", "O", "Ga", "Ga", "Ga", "Ga", "O", "O", "O", "O", "O", "O", "O", "O", "Ga", "Ga", "Ga", "Ga", "O", "O", "O", "O", "Ga", "Ga", "Ga", "Ga", "O", "O", "O", "O", "O", "O", "O", "O", "Ga", "Ga", "Ga", "Ga", "O", "O", "O", "O", "Ga", "Ga", "Ga", "Ga", "O", "O", "O", "O", "O", "O", "O", "O", "Ga", "Ga", "Ga", "Ga", "O", "O", "O", "O", "Ga", "Ga", "Ga", "Ga", "O", "O", "O", "O", "O", "O", "O", "O", "Ca", "Mg", "Mg", "Ca", "Ca", "Ca", "Mg", "O", "Mg", "Mg", "Mg", "Mg", "Mg", "Ca", "Ca", "Mg", "Mg", "Mg", "Ca", "Ca", "Mg", "Mg", "Mg", "Mg", "Mg", "Ca", "Ca", "Mg", "Mg"], "cartesian_positions_angstrom": [[-3.239, 5.7, -14.884], [-12.38, 0.91, -14.683], [-4.29, 2.019, -14.242], [-3.074, 3.819, -13.594], [-5.063, 1.598, -12.486], [-6.17, 4.75, -12.39], [-9.168, 4.946, -12.28], [-12.144, 3.167, -12.788], [-9.117, 1.685, -12.238], [-13.494, 5.899, -11.99], [-4.705, 3.524, -11.923], [-10.502, 3.562, -11.834], [-1.519, 3.926, -11.848], [-7.707, 3.662, -11.826], [-4.59, 0.162, -10.969], [-7.683, 0.138, -10.774], [-10.624, 0.25, -10.672], [-1.369, 0.1, -10.725], [-4.533, 3.297, -10.114], [-1.562, 3.364, -10.111], [-12.197, 2.374, -9.823], [-10.647, 3.295, -10.028], [-7.572, 3.267, -10.044], [-6.055, 2.263, -9.885], [-3.03, 2.284, -9.899], [-9.107, 2.282, -9.832], [-2.982, 0.372, -9.784], [-6.09, 0.374, -9.623], [-9.133, 0.368, -9.476], [-12.161, 0.486, -9.409], [-4.569, 4.7, -8.911], [-7.593, 4.677, -8.856], [-10.635, 4.654, -8.782], [-1.511, 4.668, -8.776], [-4.581, 0.585, -8.184], [-7.604, 0.586, -8.109], [-1.508, 0.602, -8.082], [-10.634, 0.603, -8.053], [-6.068, 4.883, -7.444], [-3.038, 4.869, -7.416], [-9.112, 4.863, -7.386], [-12.171, 4.836, -7.382], [-6.075, 2.947, -7.149], [-12.153, 2.932, -7.068], [-3.057, 2.943, -7.128], [-9.106, 2.942, -7.104], [-4.566, 1.914, -6.858], [-7.583, 1.94, -6.815], [-1.539, 1.947, -6.806], [-10.627, 1.953, -6.774], [-1.527, 5.21, -6.242], [-10.636, 5.208, -6.249], [-7.586, 5.205, -6.263], [-4.564, 5.202, -6.273], [-10.629, 1.487, -5.01], [-7.594, 1.497, -5.032], [-4.561, 1.503, -5.05], [-1.524, 1.498, -5.023], [-1.519, 4.751, -4.484], [-10.634, 4.751, -4.484], [-7.596, 4.751, -4.484], [-4.557, 4.751, -4.484], [-12.153, 3.757, -4.196], [-9.115, 3.757, -4.196], [-6.076, 3.757, -4.196], [-3.038, 3.757, -4.196], [-12.153, 1.848, -3.866], [-9.115, 1.848, -3.866], [-6.076, 1.848, -3.866], [-3.038, 1.848, -3.866], [-1.519, 6.085, -3.178], [-10.634, 6.085, -3.178], [-7.596, 6.085, -3.178], [-4.557, 6.085, -3.178], [-10.634, 2.013, -2.462], [-7.596, 2.013, -2.462], [-4.557, 2.013, -2.462], [-1.519, 2.013, -2.462], [-10.634, 0.123, -1.775], [-7.596, 0.123, -1.775], [-4.557, 0.123, -1.775], [-1.519, 0.123, -1.775], [-12.153, 4.341, -1.445], [-9.115, 4.341, -1.445], [-6.076, 4.341, -1.445], [-3.038, 4.341, -1.445], [-10.634, 3.348, -1.156], [-7.596, 3.348, -1.156], [-4.557, 3.348, -1.156], [-1.519, 3.348, -1.156], [-12.153, 0.476, -0.616], [-9.115, 0.476, -0.616], [-6.076, 0.476, -0.616], [-3.038, 0.476, -0.616], [-10.634, 2.88, 0.616], [-7.596, 2.88, 0.616], [-4.557, 2.88, 0.616], [-1.519, 2.88, 0.616], [-12.153, 0.008, 1.156], [-9.115, 0.008, 1.156], [-6.076, 0.008, 1.156], [-3.038, 0.008, 1.156], [-12.153, 5.143, 1.445], [-9.115, 5.143, 1.445], [-6.076, 5.143, 1.445], [-3.038, 5.143, 1.445], [-12.153, 3.233, 1.775], [-9.115, 3.233, 1.775], [-6.076, 3.233, 1.775], [-3.038, 3.233, 1.775], [-12.153, 1.343, 2.462], [-9.115, 1.343, 2.462], [-6.076, 1.343, 2.462], [-3.038, 1.343, 2.462], [-10.634, 3.399, 3.178], [-7.596, 3.399, 3.178], [-4.557, 3.399, 3.178], [-1.519, 3.399, 3.178], [-10.634, 1.509, 3.866], [-7.596, 1.509, 3.866], [-4.557, 1.509, 3.866], [-1.519, 1.509, 3.866], [-12.153, 5.727, 4.196], [-9.115, 5.727, 4.196], [-6.076, 5.727, 4.196], [-3.038, 5.727, 4.196], [-10.634, 4.734, 4.484], [-7.596, 4.734, 4.484], [-4.557, 4.734, 4.484], [-1.519, 4.734, 4.484], [-12.157, 1.867, 5.027], [-9.114, 1.857, 5.025], [-6.076, 1.866, 5.026], [-3.037, 1.867, 5.028], [-10.642, 4.286, 6.257], [-7.603, 4.276, 6.25], [-4.556, 4.274, 6.25], [-1.515, 4.286, 6.263], [-6.081, 1.42, 6.807], [-9.113, 1.412, 6.81], [-3.04, 1.434, 6.81], [-12.154, 1.44, 6.814], [-10.646, 0.425, 7.092], [-4.555, 0.422, 7.095], [-7.591, 0.411, 7.106], [-1.521, 0.437, 7.127], [-6.093, 4.626, 7.381], [-3.031, 4.639, 7.386], [-9.126, 4.617, 7.417], [-12.142, 4.648, 7.423], [-9.128, 2.764, 8.077], [-12.165, 2.777, 8.118], [-6.073, 2.766, 8.104], [-3.041, 2.773, 8.123], [-4.545, 4.832, 8.776], [-7.574, 4.809, 8.81], [-10.657, 4.832, 8.835], [-1.546, 4.821, 8.845], [-4.562, 2.996, 9.472], [-10.641, 2.929, 9.524], [-7.602, 2.951, 9.614], [-1.502, 3.005, 9.6], [-4.571, 1.073, 9.803], [-10.65, 1.022, 9.835], [-7.635, 1.044, 9.86], [-1.521, 1.095, 9.916], [-3.033, 0.062, 10.001], [-7.646, 6.174, 10.038], [-10.663, 6.162, 10.163], [-1.52, 6.173, 10.106], [-9.126, 3.254, 10.66], [-12.138, 3.184, 10.799], [-6.024, 3.214, 10.759], [-3.067, 3.199, 10.828], [-4.678, 5.788, 11.784], [-7.516, 5.959, 11.85], [-10.691, 5.807, 11.958], [-1.717, 5.825, 11.894], [-4.506, 1.624, 12.085], [-6.239, 4.518, 12.293], [-3.18, 4.606, 12.348], [-10.288, 3.598, 12.46], [-7.572, 0.727, 13.158], [-0.967, 1.876, 12.467], [-10.794, -0.048, 13.062], [-11.162, 1.82, 13.504], [-4.622, 3.263, 14.876], [-3.879, 0.098, 15.142], [-7.776, 3.999, 15.176], [-10.396, 1.92, 15.323], [-10.849, 5.065, 15.701], [-2.11, 5.402, 16.262], [-6.71, 1.082, 16.977], [-2.922, 1.99, 17.235], [-12.106, 2.908, 17.744], [-9.151, 3.718, 17.962], [-5.453, 4.628, 18.116], [-10.099, 0.187, 18.892], [-1.291, 0.842, 19.71], [-2.139, 3.918, 19.701], [-4.448, 1.624, 19.795], [-8.322, 5.556, 20.457], [-7.382, 2.567, 20.125], [-11.02, 3.014, 21.352], [-4.777, 4.882, 21.696], [-1.291, 5.755, 22.212], [-9.009, 0.563, 22.293]]}}], "notes_on_the_results": {"notes": ["in cells 1, 2 and 3 one or more of the contact's atoms have at least four O neighbours, as in their oxide, which the mixed layer's thickness can miss; the barrier is that of this reacted interface", "in cells 1, 2 and 3 the two interfaces together hold much more O than the semiconductor's formula gives, as the search could add and remove atoms; a real contact with less O to draw on could have another barrier", "at electron barriers under 0.31 eV the Fermi level is inside r²SCAN's own conduction band, whose electrons may hold the barrier up", "in all of its cells the two crystals have mixed, so the interface isn't abrupt: the barrier there is that of the mixed layer found, and not of the contact's own crystal and face, and the interface energy includes the heat of that reaction, as far as this thin cell and short search let it go", "the search could add or remove atoms at the chemical potentials given, as if from a reservoir, and the interface energy includes what that gained; had the two crystals been their only source, with pure elements left over, the same cells would give −1.79 J/m², or less if those elements reacted in turn", "the valence edge is the highest level on the k-mesh, without spin–orbit coupling, so the gap and the hole barrier may be a little over this method's converged values"]}, "run_times": ["structure search with the learned potential PET-MAD, 3 runs (205 to 208 atoms): 844 to 966 s each on 16 vCPUs (AMD EPYC).", "r²SCAN relaxation, 3 runs (205 to 208 atoms): 215 to 376 s each on 16 vCPUs (AMD EPYC).", "r²SCAN single point (208 atoms): 569 s on 16 vCPUs (Intel Xeon).", "r²SCAN single point, 2 runs (205 to 207 atoms): 135 to 229 s each on 16 vCPUs (AMD EPYC, Intel Xeon)."]}